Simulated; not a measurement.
{"formula": "RbMnHP3O10", "space_group": "C2/c", "property": "band gap and magnetic moments under pressure", "method": {"name": "r²SCAN+U (U = 1.7 eV on Mn), from cells of slightly less and more volume with the shape and atoms relaxed, at 0 K", "program": "dft", "known_error": "In our tests of r²SCAN on nine mostly stiff crystals without moments, the gap's dE/d ln V was on average 1.0 eV from the measured one and its dE/dP 7 meV per GPa, though a soft crystal's error per GPa can be many times that, and those tests say nothing of a magnet's slopes."}, "notes": ["The remaining notes are on the crystal's structure and ground state.", "In our tests on oxides, the gap in r²SCAN with a U missed measured ones by 0.5 eV on average, and was about as often too wide as too narrow.", "r²SCAN+U can choose the wrong magnetic order, or give one to a crystal that really has none."], "caution": "Some of these results are doubtful; see the notes after them.", "values": {"gap_slope_with_pressure_meV_per_GPa": null, "gap_slope_with_log_volume_eV": null, "least_direct_gap_slope_with_log_volume_eV": null, "log_moment_slope_with_log_volume": 0.08, "hydrostatic_bulk_modulus_GPa": 55.5}, "structure": {"cell": {"a": 12.243, "b": 8.357, "c": 9.127, "beta": 109.05}, "sites": [["Rb", "4e", 0, 0.0572, 0.25], ["Mn", "4c", 0.25, 0.25, 0], ["H", "4d", 0.25, 0.25, 0.5], ["P", "4e", 0, 0.6292, 0.25], ["P", "8f", 0.2067, 0.4368, 0.2942], ["O", "8f", 0.066, 0.2801, 0.892], ["O", "8f", 0.0839, 0.488, 0.6984], ["O", "8f", 0.179, 0.2995, 0.3855], ["O", "8f", 0.2168, 0.0662, 0.1047], ["O", "8f", 0.2383, 0.1122, 0.8247]], "relaxed_in": "r²SCAN+U (U = 1.7 eV on Mn)", "starting_structure": "a calculated one from the Materials Project"}, "ground_state": {"method": "r²SCAN+U", "program": "dft", "energy_above_hull_meV_per_atom": 0, "band_gap_eV": 1.0, "magnetic_order": "ferromagnetic", "kind_of_order_is_decided_in_this_method": false}, "notes_on_the_results": {"notes": ["With 2% less and more volume (steps of 0.02 in ln V), and the shape and atoms relaxed, in the same magnetic order, the pressure changes by +1.13 and −1.10 GPa, which is a bulk modulus of 55.5 GPa. Each 1% of volume changes a by 0.57%, b by 0.11% and c by 0.46%, and the angles too.", "The r²SCAN+U gap changes by +20 meV when squeezed and by −3 meV when stretched. Those make no single slope. The squeezed side alone gives a dE/d ln V of −1.02 eV and the stretched side −0.16, and neither counts as a result.", "The least direct gap changes by +19 meV when squeezed and by −1 meV when stretched. Those make no single slope. The squeezed side alone gives a dE/d ln V of −0.97 eV and the stretched side −0.03, and neither counts as a result.", "The integral of the spin density's size, which is 0.26 μB per atom, changes by −0.17% when squeezed and by +0.16% when stretched, so d ln m/d ln V is 0.08. The net moment doesn't change.", "Its elastic constants didn't settle whether the structure is mechanically stable, and these results are for it with its symmetry kept.", "The remaining notes are on the crystal's structure and ground state.", "The magnetic order is undecided, since the lowest states are too close to rank with confidence."]}, "run_times": {"this_property": ["r²SCAN+U relaxation in a fixed cell, 9 runs (32 atoms, 84 k-points, spin-polarised): from 56 s (5 steps) to 2.7 min (8 steps) on 16 vCPUs, summing to 13 min.", "r²SCAN+U single point with band energies, 3 runs (32 atoms, 84 k-points, bands at 33 k-points, spin-polarised): 28 to 39 s each on 16 vCPUs (AMD EPYC), summing to 1.7 min.", "Together these used 4.0 vCPU-hours."]}}